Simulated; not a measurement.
{"formula": "UIClF", "space_group": "R3m", "property": "refractive index and optical absorption", "method": {"name": "r²SCAN+rVV10 by independent particles, moved to HSE06's gap, without excitons, local fields, phonons or spin–orbit coupling", "program": "dft", "known_error": "We have no test on magnets, and in our tests on 54 other crystals with direct gaps over 1.2 eV, it missed the refractive index measured below the gap by 3% on average."}, "notes": ["Spin–orbit coupling, which is left out, splits a partly filled f shell, and may change the gap and this spectrum markedly.", "The onsets share the error of HSE06's gap. We have no test on such magnets, and in our tests on four magnetic dioxides of actinides HSE06 missed the measured gap by 0.3 eV on average.", "The remaining notes are on the crystal's structure and ground state.", "A partly filled 5f shell has several states in r²SCAN, and a calculation can end in one that is up to 0.1 eV per atom above the lowest, with another gap and another ranking of the magnetic orders.", "The ground state's moments on uranium are the spins alone, without the orbital moments that spin–orbit coupling brings. The real moments on uranium, and their order, may be quite different, or they may vanish.", "r²SCAN puts the filled 5f levels of uranium too high and the empty ones too low, so the real gap may be much wider than r²SCAN's, as it was by 1.5 to 2 eV in our tests of three dioxides.", "With spin–orbit coupling a gap in r²SCAN+rVV10 is usually too narrow, so it needn't be nearer the real one than the gap without.", "r²SCAN+rVV10 can choose the wrong magnetic order, or give one to a crystal that really has none."], "caution": "Some of these results are doubtful; see the notes after them.", "structure": {"cell": {"a": 4.2, "c": 21.166}, "sites": [["U", "3a", 0, 0, 0], ["I", "3a", 0, 0, 0.4387], ["Cl", "3a", 0, 0, 0.2532], ["F", "3a", 0, 0, 0.6652]], "relaxed_in": "r²SCAN+rVV10", "starting_structure": "a calculated one from the Alexandria database"}, "values": {"refractive_index_at_long_wavelengths": 1.99, "electronic_permittivity": 3.97, "refractive_index_at_589_nm": 2.07, "refractive_index_at_589_nm_by_polarisation": {"across c": 2.09, "along c": 2.02}, "birefringence_at_long_wavelengths": 0.041, "birefringence_at_589_nm": 0.083, "abbe_number": null, "onset_of_direct_absorption_at_1_per_μm_eV": 2.74, "onset_above_band_gap_eV": 0.07, "onset_of_direct_absorption_at_10_per_μm_eV": 2.9, "direct_absorption_at_589_nm_per_μm": 0, "efficiency_of_an_ideal_solar_cell_0.5_μm_thick_by_direct_absorption_percent": 7.4}, "ground_state": {"method": "r²SCAN+rVV10", "program": "dft", "energy_above_hull_meV_per_atom": 10, "magnetic_order": "antiferromagnetic"}, "notes_on_the_results": {"notes": ["Every transition is moved up by 1.32 eV, which makes the least direct gap 2.67 eV, as in HSE06. That is also its band gap.", "The transition across r²SCAN+rVV10's least direct gap is weak: its Kane energy 2|p|²/m is 0.02 eV, as a mean over polarisations (0.02 across c and 0.00 along c). The first transition at that point whose mean Kane energy is 1 eV or more lies 2.17 eV higher.", "Some polarisation reaches 1 per μm at 2.71 eV, and at 2.91 eV all of them do, a spread of 0.20 eV. By axis, it is first reached at 2.73 eV across c and 2.91 eV along c.", "Up to 10 eV, the mean ε₂, smoothed by 0.1 eV, has 5 peaks, of which the lowest in energy and the most prominent are 1.2 at 3.0 eV, 0.87 at 3.8 eV, 3.9 at 6.9 eV and 6.4 at 8.6 eV.", "The mean index rises by 0.0975 from 656 to 486 nm, for an Abbe number of 11.0, which doesn't count, since the crystal absorbs at or near those wavelengths.", "Sunlight (AM1.5G) offers 4.3 mA/cm² above the band gap of 2.67 eV, of which a film 500 nm thick on a mirror, with no reflection at its front, absorbs 3.4. With only the radiative loss of a perfect absorber with that gap, a film's efficiency would be 7.4%.", "In a magnet one shift for all transitions is crude, and those within an ion's own shell, which colour many such crystals, are missing. Its magnetic order, with its orbitals, has less symmetry than the given structure, and so adds to any difference between polarisations. Domains, or warmth, would average that part out. Local fields would lower the index and the absorption most for light polarised perpendicular to its layers. In our tests on four layered semiconductors, that index less the one within the layers was 0.2 to 0.6 too high, so a large birefringence may be half the real one, and a small one many times too small or of the wrong sign. With uranium, spin–orbit coupling could lower the edge by anything from almost nothing to about 1.2 eV, and no value from this spectrum is corrected for that. If p, d or f levels of uranium and I form a band edge, spin–orbit coupling mixes them, which can brighten a weak or forbidden transition, though not one that parity forbids, and can shrink the spread between polarisations. r²SCAN+rVV10 misplaces the f levels of uranium, so the transitions from or to them are unreliable.", "The order of its spins splits polarisations that the given structure makes alike, so the spread of the onsets is unsure, and the birefringence may owe something to that order."]}, "run_times": {"this_property": ["HSE06 single point with band energies, 2 runs (16 atoms, 20 k-points, bands at 7 k-points, spin-polarised): 46 to 58 min each on 16 vCPUs (Intel Xeon).", "PBEsol+U single point, 2 runs (16 atoms, 6 k-points, spin-polarised): 29 s to 2.4 min each on 4 vCPUs (Intel Xeon).", "PBEsol+U search for the lowest filling of the orbitals (16 atoms, 6 k-points, spin-polarised, light settings): 3.9 min on 4 vCPUs (Intel Xeon).", "r²SCAN+rVV10 single point with independent-particle optics, 2 runs (16 atoms, 128 k-points, spin-polarised): 15 min (1 k-point for the optics, 73 empty bands) and 88 min (126 empty bands, k·p interpolation between the k-points) on 16 vCPUs (Intel Xeon).", "Together these used 55 vCPU-hours."]}}